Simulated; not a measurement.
{"material": "amorphous MgO on InAs", "family": "amorphous insulators on silicon, germanium and other cubic channels", "design": {"channel": "InAs", "host": "Mg", "guest": null, "share": 0.5, "nitrogen": 0}, "what": "one periodic stack of amorphous MgO and InAs(001), with two interfaces", "formula": "In48Mg98As40O110", "method": "A stack is periodic, with two abrupt interfaces on InAs(001), and has no native oxide, interlayer, hydrogen or fixed charge. Both of the channel's faces end in In. The insulator has just enough extra anions to take the electrons of the faces' cut bonds. The insulator was melted and quenched between the faces by the learned potential PET-MAD, with every mass set to 25 u, under restraints that keep the channel whole, its back bonds free of anions, the anions apart and the film unpolarised. Then r²SCAN relaxed it for up to about eight steps at one k-point, with the channel's inner planes held, and lined up the two sides by the potentials at their atoms. The insulator's edges are medians over 6 cells of the glass alone, which PET-MAD quenched and r²SCAN relaxed. They are from PBE0 with 1/ε∞ of exact exchange, in one snapshot of PET-MAD's zero-point and 300 K vibrations. The channel's edges are HSE06's at r²SCAN's lattice, with the valence edge raised as spin–orbit coupling raises r²SCAN's. The code is our DFT code, but for the channel's lattice and spin–orbit shift and the glass's ε∞, which are VASP's.", "check_against_measurements": {"summary": "This method failed its check, against internal photoemission from one group on 12 channels and photoemission from seven groups on silicon. Between channels, a change in the insulator's conduction edge over the channel's valence edge was 0.68 eV off (root mean square), where 0.5 was allowed and predicting no change gives 0.70. A change of insulator was 0.69 eV off for electrons, against 0.64, and 0.87 for holes, against 0.92. Without silica, both were about twice as far off as predicting no change. Against internal photoemission, the conduction edges of insulators other than silica lay 0.5 eV too low on silicon, on average, and 0.5 eV too high on germanium. Barriers for holes were 0.7 eV too high on average, and Al₂O₃'s and HfO₂'s on silicon 0.9 to 2.3 eV too high. Nine of the alloy channels weren't compared, SiGe among them. The channel's gap, which the barrier for electrons subtracts, is unchecked, as are the density, the permittivity and the bonds.", "properties": {}}, "caveats": ["The potential feels no long-range field, and it sets where the ions near the interface end up, and so the interface's dipole. Melting eight pairs again in r²SCAN moved their mean barriers by up to 0.7 eV, and the standard errors leave that out.", "A stack has a gap if r²SCAN gives it over 0.3 eV at its one k-point. The others are averaged in, and the mean is unsound if they are the majority.", "By our own rule, a cell is partly crystallised if its cations' strongest Bragg peak is over half a perfect crystal's. Glassy ones have 0.15 to 0.4 of it, and some lie between.", "The hybrid's gaps of these glasses can miss those of real films by about 2 eV either way. Silica's is 9.9 eV against a measured 8.9 (Afanas'ev and Stesmans, 2000)."], "this_stack": {"electron_barrier_ev": 2.898, "hole_barrier_ev": 2.526, "r2scan_gap_at_one_k_point_ev": 1.293}, "mean_of_all_stacks": {"electron_barrier_ev": 2.989, "hole_barrier_ev": 2.435, "percent_with_a_gap": 100.0}, "partly_crystallised": false, "strongest_bragg_peak_of_the_cations": 0.281, "mean_atom_of_the_channel_faces": {"bonds_to_insulator_anions": 2.25, "bonds_to_insulator_cations": 0.688, "bonds_along_the_face": 0.0, "share_with_under_four_bonds": 0.0}, "largest_force_left_ev_angstrom": 0.105, "quench_ps": 15.0, "structure_from_learned_potential": {"lattice_angstrom": [[12.219, 0.0, 0.0], [0.0, 12.219, 0.0], [0.0, 0.0, 33.469]], "sites_fractional": [["In", 0.007, 0.9951, 0.4711], ["In", 0.3073, 0.2793, 0.4675], ["In", 0.9771, 0.4624, 0.448], ["In", 0.2693, 0.7828, 0.4515], ["In", 0.488, 0.977, 0.4625], ["In", 0.7647, 0.2568, 0.445], ["In", 0.486, 0.5264, 0.4536], ["In", 0.7752, 0.7899, 0.4466], ["As", 0.1395, 0.3611, 0.4138], ["As", 0.3787, 0.1237, 0.4167], ["As", 0.1209, 0.892, 0.4138], ["As", 0.3688, 0.6395, 0.4047], ["As", 0.6152, 0.3851, 0.4134], ["As", 0.8913, 0.1204, 0.4088], ["As", 0.6187, 0.8835, 0.4083], ["As", 0.8764, 0.6261, 0.4093], ["In", 0.0047, 0.252, 0.3641], ["In", 0.2529, 0.0079, 0.3659], ["In", 0.0049, 0.7536, 0.3651], ["In", 0.2442, 0.4967, 0.3647], ["In", 0.4995, 0.2488, 0.3663], ["In", 0.7558, 0.0086, 0.3641], ["In", 0.5045, 0.7538, 0.3619], ["In", 0.7468, 0.5011, 0.3647], ["As", 0.125, 0.125, 0.3194], ["As", 0.375, 0.375, 0.3194], ["As", 0.125, 0.625, 0.3194], ["As", 0.375, 0.875, 0.3194], ["As", 0.625, 0.125, 0.3194], ["As", 0.875, 0.375, 0.3194], ["As", 0.625, 0.625, 0.3194], ["As", 0.875, 0.875, 0.3194], ["In", 0.0, 0.0, 0.2738], ["In", 0.25, 0.25, 0.2738], ["In", 0.0, 0.5, 0.2738], ["In", 0.25, 0.75, 0.2738], ["In", 0.5, 0.0, 0.2738], ["In", 0.75, 0.25, 0.2738], ["In", 0.5, 0.5, 0.2738], ["In", 0.75, 0.75, 0.2738], ["As", 0.125, 0.375, 0.2282], ["As", 0.375, 0.125, 0.2282], ["As", 0.125, 0.875, 0.2282], ["As", 0.375, 0.625, 0.2282], ["As", 0.625, 0.375, 0.2282], ["As", 0.875, 0.125, 0.2282], ["As", 0.625, 0.875, 0.2282], ["As", 0.875, 0.625, 0.2282], ["In", 0.0, 0.25, 0.1825], ["In", 0.25, 0.0, 0.1825], ["In", 0.0, 0.75, 0.1825], ["In", 0.25, 0.5, 0.1825], ["In", 0.5, 0.25, 0.1825], ["In", 0.75, 0.0, 0.1825], ["In", 0.5, 0.75, 0.1825], ["In", 0.75, 0.5, 0.1825], ["As", 0.125, 0.125, 0.1369], ["As", 0.375, 0.375, 0.1369], ["As", 0.125, 0.625, 0.1369], ["As", 0.375, 0.875, 0.1369], ["As", 0.625, 0.125, 0.1369], ["As", 0.875, 0.375, 0.1369], ["As", 0.625, 0.625, 0.1369], ["As", 0.875, 0.875, 0.1369], ["In", 0.9899, 0.0133, 0.0906], ["In", 0.245, 0.2572, 0.0891], ["In", 0.0077, 0.4981, 0.0897], ["In", 0.2575, 0.7433, 0.0935], ["In", 0.503, 0.9989, 0.0913], ["In", 0.7533, 0.2461, 0.0931], ["In", 0.4884, 0.5091, 0.0915], ["In", 0.7497, 0.7555, 0.0916], ["As", 0.1368, 0.3888, 0.0371], ["As", 0.3824, 0.1304, 0.045], ["As", 0.1436, 0.8908, 0.0529], ["As", 0.3948, 0.6534, 0.0435], ["As", 0.6131, 0.3655, 0.0521], ["As", 0.8832, 0.1516, 0.0411], ["As", 0.6412, 0.8911, 0.0443], ["As", 0.8939, 0.6466, 0.0472], ["In", 0.9845, 0.2981, 0.9875], ["In", 0.2928, 0.9728, 0.0043], ["In", 0.0507, 0.767, 0.0031], ["In", 0.2616, 0.5456, 0.9968], ["In", 0.5249, 0.2276, 0.9991], ["In", 0.7494, 0.032, 0.9975], ["In", 0.5492, 0.7738, 0.9881], ["In", 0.7496, 0.5035, 0.0234], ["O", 0.5076, 0.3313, 0.95], ["Mg", 0.6573, 0.6778, 0.5332], ["O", 0.6898, 0.7673, 0.7535], ["Mg", 0.9779, 0.1128, 0.6412], ["O", 0.2924, 0.6828, 0.8198], ["O", 0.676, 0.31, 0.6524], ["O", 0.6527, 0.4829, 0.9194], ["Mg", 0.6589, 0.0616, 0.6428], ["O", 0.986, 0.3585, 0.7717], ["Mg", 0.4406, 0.4825, 0.8083], ["Mg", 0.642, 0.3124, 0.915], ["Mg", 0.7957, 0.303, 0.8424], ["Mg", 0.3003, 0.0669, 0.8555], ["Mg", 0.2281, 0.2785, 0.8589], ["Mg", 0.1745, 0.5763, 0.8429], ["Mg", 0.8673, 0.4547, 0.7528], ["O", 0.2281, 0.2731, 0.5229], ["O", 0.8456, 0.9574, 0.9545], ["Mg", 0.9476, 0.532, 0.6703], ["O", 0.3818, 0.8308, 0.6517], ["O", 0.169, 0.1374, 0.8745], ["O", 0.3843, 0.5324, 0.9516], ["Mg", 0.9776, 0.8471, 0.8471], ["Mg", 0.4452, 0.7287, 0.827], ["O", 0.1604, 0.2688, 0.7174], ["O", 0.1215, 0.5623, 0.7838], ["Mg", 0.1223, 0.7516, 0.5367], ["O", 0.788, 0.9657, 0.5578], ["Mg", 0.8552, 0.7632, 0.7509], ["Mg", 0.1247, 0.4225, 0.7494], ["O", 0.4358, 0.4813, 0.8675], ["Mg", 0.4994, 0.5383, 0.6038], ["Mg", 0.1261, 0.7135, 0.9145], ["O", 0.864, 0.6088, 0.7763], ["Mg", 0.0499, 0.0838, 0.8422], ["Mg", 0.6426, 0.797, 0.8826], ["O", 0.5926, 0.2021, 0.8752], ["O", 0.2143, 0.0145, 0.9509], ["Mg", 0.8241, 0.2877, 0.6842], ["O", 0.4044, 0.3088, 0.6819], ["O", 0.7527, 0.3988, 0.7928], ["O", 0.8699, 0.6237, 0.9349], ["Mg", 0.5734, 0.5618, 0.8762], ["O", 0.8611, 0.1783, 0.7278], ["O", 0.5743, 0.7372, 0.6836], ["O", 0.4388, 0.9643, 0.5804], ["Mg", 0.1088, 0.17, 0.5384], ["Mg", 0.9133, 0.2654, 0.5209], ["O", 0.9654, 0.2735, 0.6544], ["O", 0.4094, 0.8724, 0.9734], ["O", 0.3645, 0.2013, 0.5993], ["Mg", 0.0354, 0.1705, 0.7286], ["O", 0.1959, 0.3292, 0.6235], ["Mg", 0.8066, 0.9654, 0.8973], ["O", 0.8477, 0.9293, 0.473], ["O", 0.029, 0.0959, 0.7818], ["Mg", 0.4969, 0.9585, 0.8461], ["O", 0.4122, 0.5188, 0.653], ["O", 0.5015, 0.3418, 0.7956], ["O", 0.2285, 0.6539, 0.6366], ["Mg", 0.3457, 0.0049, 0.7709], ["O", 0.6587, 0.9016, 0.6443], ["O", 0.4202, 0.0226, 0.8936], ["O", 0.1151, 0.6265, 0.9756], ["Mg", 0.6024, 0.954, 0.5641], ["Mg", 0.1451, 0.6432, 0.6848], ["Mg", 0.2082, 0.1683, 0.6159], ["O", 0.3823, 0.8628, 0.4929], ["O", 0.5917, 0.0179, 0.5084], ["O", 0.9872, 0.1338, 0.5049], ["Mg", 0.7043, 0.8462, 0.7006], ["O", 0.6245, 0.5989, 0.9921], ["Mg", 0.1843, 0.167, 0.9313], ["Mg", 0.4065, 0.0678, 0.6267], ["Mg", 0.2694, 0.6056, 0.768], ["O", 0.3489, 0.9352, 0.8237], ["Mg", 0.2989, 0.199, 0.6995], ["Mg", 0.7116, 0.6176, 0.9434], ["Mg", 0.6751, 0.0935, 0.8421], ["Mg", 0.2282, 0.8088, 0.6293], ["Mg", 0.5074, 0.8949, 0.6791], ["O", 0.6531, 0.9766, 0.8816], ["O", 0.2149, 0.9473, 0.7462], ["O", 0.3554, 0.444, 0.4848], ["O", 0.983, 0.8839, 0.6149], ["O", 0.0215, 0.8232, 0.9448], ["O", 0.0189, 0.0413, 0.6912], ["Mg", 0.595, 0.9113, 0.7711], ["Mg", 0.8884, 0.6219, 0.5131], ["O", 0.4101, 0.6661, 0.5801], ["Mg", 0.3586, 0.2861, 0.7752], ["O", 0.626, 0.1219, 0.966], ["O", 0.153, 0.4133, 0.8488], ["O", 0.3876, 0.4371, 0.5796], ["Mg", 0.3139, 0.9319, 0.5438], ["O", 0.3397, 0.2068, 0.8275], ["Mg", 0.8562, 0.4331, 0.9166], ["Mg", 0.4491, 0.3767, 0.5323], ["Mg", 0.0077, 0.6635, 0.7965], ["O", 0.0245, 0.1678, 0.9483], ["Mg", 0.5779, 0.6453, 0.7328], ["O", 0.8219, 0.0675, 0.6392], ["Mg", 0.4037, 0.698, 0.5228], ["O", 0.444, 0.2261, 0.507], ["Mg", 0.549, 0.2483, 0.6804], ["O", 0.326, 0.4495, 0.7607], ["Mg", 0.1696, 0.9952, 0.6926], ["Mg", 0.7227, 0.1397, 0.7567], ["O", 0.6134, 0.2273, 0.7319], ["Mg", 0.0079, 0.3951, 0.83], ["O", 0.8541, 0.3745, 0.4811], ["Mg", 0.079, 0.9424, 0.7778], ["Mg", 0.3588, 0.3505, 0.6279], ["Mg", 0.9744, 0.5411, 0.9698], ["O", 0.375, 0.1478, 0.7462], ["Mg", 0.3868, 0.3979, 0.9155], ["O", 0.8041, 0.7331, 0.6106], ["Mg", 0.3317, 0.9151, 0.9241], ["O", 0.6492, 0.5601, 0.6234], ["Mg", 0.3741, 0.6678, 0.666], ["O", 0.0872, 0.4899, 0.6964], ["O", 0.0295, 0.3425, 0.554], ["Mg", 0.9404, 0.3412, 0.6025], ["O", 0.9421, 0.0373, 0.8844], ["Mg", 0.0011, 0.8468, 0.6744], ["Mg", 0.6652, 0.2854, 0.5958], ["O", 0.785, 0.7407, 0.5053], ["O", 0.5323, 0.6227, 0.5008], ["O", 0.6375, 0.1241, 0.5861], ["O", 0.2968, 0.6755, 0.7179], ["Mg", 0.817, 0.8989, 0.6165], ["O", 0.8546, 0.4264, 0.9826], ["O", 0.676, 0.7734, 0.9413], ["Mg", 0.2898, 0.5674, 0.5958], ["O", 0.2652, 0.0828, 0.66], ["O", 0.5767, 0.4854, 0.7193], ["O", 0.5741, 0.8328, 0.8232], ["Mg", 0.2036, 0.5316, 0.501], ["Mg", 0.1482, 0.4337, 0.9081], ["O", 0.014, 0.4109, 0.9364], ["Mg", 0.7523, 0.0275, 0.5017], ["O", 0.8236, 0.4507, 0.6963], ["Mg", 0.6521, 0.7334, 0.628], ["O", 0.2098, 0.8432, 0.574], ["O", 0.4973, 0.704, 0.8836], ["O", 0.0672, 0.1142, 0.5938], ["O", 0.1115, 0.929, 0.8355], ["Mg", 0.19, 0.3695, 0.567], ["Mg", 0.9629, 0.7192, 0.6119], ["O", 0.7751, 0.1683, 0.8098], ["O", 0.2536, 0.3127, 0.9175], ["Mg", 0.0131, 0.9952, 0.9391], ["O", 0.711, 0.6376, 0.8531], ["O", 0.9307, 0.5024, 0.611], ["Mg", 0.5201, 0.088, 0.7319], ["O", 0.8614, 0.8625, 0.7026], ["O", 0.8173, 0.2782, 0.5716], ["O", 0.9588, 0.2491, 0.8451], ["Mg", 0.6564, 0.7079, 0.8052], ["Mg", 0.933, 0.1981, 0.8996], ["Mg", 0.6729, 0.4687, 0.6722], ["Mg", 0.0255, 0.5185, 0.5602], ["O", 0.2629, 0.7918, 0.8988], ["O", 0.5572, 0.0617, 0.8024], ["O", 0.5238, 0.6198, 0.791], ["O", 0.7971, 0.2892, 0.9021], ["O", 0.0358, 0.6913, 0.8563], ["Mg", 0.7868, 0.5305, 0.8202], ["Mg", 0.7914, 0.5749, 0.5971], ["O", 0.4567, 0.9221, 0.7352], ["Mg", 0.8551, 0.0245, 0.7037], ["Mg", 0.4512, 0.8115, 0.5979], ["O", 0.9708, 0.8182, 0.7853], ["Mg", 0.3529, 0.6418, 0.9027], ["O", 0.9846, 0.6828, 0.5556], ["Mg", 0.1065, 0.3495, 0.6702], ["Mg", 0.8004, 0.1147, 0.5805], ["O", 0.9936, 0.6847, 0.6682], ["O", 0.2249, 0.0578, 0.5426], ["O", 0.2448, 0.6865, 0.5019], ["O", 0.7414, 0.1878, 0.5016], ["O", 0.8912, 0.4839, 0.8595], ["Mg", 0.8547, 0.7952, 0.9407], ["O", 0.1606, 0.8421, 0.6796], ["O", 0.6849, 0.9981, 0.7294], ["Mg", 0.8836, 0.6497, 0.8766], ["Mg", 0.3399, 0.1661, 0.5447], ["Mg", 0.5907, 0.1827, 0.5268], ["Mg", 0.2351, 0.8292, 0.8422], ["O", 0.5961, 0.7872, 0.5725], ["O", 0.7665, 0.5471, 0.5408], ["Mg", 0.2968, 0.8344, 0.7164], ["Mg", 0.6205, 0.3693, 0.7602], ["O", 0.0309, 0.5456, 0.4973], ["Mg", 0.5584, 0.0794, 0.9144], ["O", 0.8414, 0.8145, 0.8803], ["Mg", 0.4984, 0.2142, 0.8288], ["O", 0.182, 0.5239, 0.5579], ["O", 0.6012, 0.3457, 0.5471], ["Mg", 0.882, 0.8501, 0.5321], ["Mg", 0.9201, 0.2105, 0.7891], ["O", 0.0368, 0.8895, 0.5211], ["O", 0.5188, 0.083, 0.6693], ["Mg", 0.7401, 0.3971, 0.5273], ["Mg", 0.4166, 0.4535, 0.7072], ["Mg", 0.0888, 0.9588, 0.5739], ["Mg", 0.5356, 0.4867, 0.9659], ["O", 0.2049, 0.5781, 0.9004]]}, "structure_after_r2scan": {"lattice_angstrom": [[12.219, 0.0, 0.0], [0.0, 12.219, 0.0], [0.0, 0.0, 33.469]], "sites_fractional": [["In", 0.9983, 0.9662, 0.4753], ["In", 0.3019, 0.2587, 0.4684], ["In", 0.9686, 0.4419, 0.4487], ["In", 0.2656, 0.7647, 0.4524], ["In", 0.4831, 0.9587, 0.4643], ["In", 0.7585, 0.2357, 0.4456], ["In", 0.4802, 0.507, 0.4548], ["In", 0.7704, 0.7751, 0.4488], ["As", 0.1359, 0.35, 0.4136], ["As", 0.378, 0.1109, 0.4171], ["As", 0.1185, 0.8806, 0.4157], ["As", 0.3681, 0.6264, 0.4053], ["As", 0.6143, 0.3729, 0.414], ["As", 0.8927, 0.1092, 0.409], ["As", 0.6154, 0.8721, 0.4091], ["As", 0.8743, 0.6142, 0.4107], ["In", 0.9976, 0.2456, 0.3641], ["In", 0.2471, 0.0012, 0.3671], ["In", 0.0004, 0.7476, 0.3665], ["In", 0.2383, 0.4908, 0.3654], ["In", 0.4944, 0.2423, 0.3668], ["In", 0.7506, 0.0028, 0.3656], ["In", 0.4989, 0.7476, 0.3627], ["In", 0.7423, 0.4958, 0.3654], ["As", 0.125, 0.125, 0.3194], ["As", 0.375, 0.375, 0.3194], ["As", 0.125, 0.625, 0.3194], ["As", 0.375, 0.875, 0.3194], ["As", 0.625, 0.125, 0.3194], ["As", 0.875, 0.375, 0.3194], ["As", 0.625, 0.625, 0.3194], ["As", 0.875, 0.875, 0.3194], ["In", 0.0, 0.0, 0.2738], ["In", 0.25, 0.25, 0.2738], ["In", 0.0, 0.5, 0.2738], ["In", 0.25, 0.75, 0.2738], ["In", 0.5, 0.0, 0.2738], ["In", 0.75, 0.25, 0.2738], ["In", 0.5, 0.5, 0.2738], ["In", 0.75, 0.75, 0.2738], ["As", 0.125, 0.375, 0.2282], ["As", 0.375, 0.125, 0.2282], ["As", 0.125, 0.875, 0.2282], ["As", 0.375, 0.625, 0.2282], ["As", 0.625, 0.375, 0.2282], ["As", 0.875, 0.125, 0.2282], ["As", 0.625, 0.875, 0.2282], ["As", 0.875, 0.625, 0.2282], ["In", 0.0, 0.25, 0.1825], ["In", 0.25, 0.0, 0.1825], ["In", 0.0, 0.75, 0.1825], ["In", 0.25, 0.5, 0.1825], ["In", 0.5, 0.25, 0.1825], ["In", 0.75, 0.0, 0.1825], ["In", 0.5, 0.75, 0.1825], ["In", 0.75, 0.5, 0.1825], ["As", 0.125, 0.125, 0.1369], ["As", 0.375, 0.375, 0.1369], ["As", 0.125, 0.625, 0.1369], ["As", 0.375, 0.875, 0.1369], ["As", 0.625, 0.125, 0.1369], ["As", 0.875, 0.375, 0.1369], ["As", 0.625, 0.625, 0.1369], ["As", 0.875, 0.875, 0.1369], ["In", 0.9918, 0.0097, 0.0901], ["In", 0.2458, 0.2543, 0.0891], ["In", 0.0091, 0.4948, 0.0894], ["In", 0.2589, 0.741, 0.0928], ["In", 0.504, 0.9961, 0.0912], ["In", 0.755, 0.2433, 0.0924], ["In", 0.4888, 0.5072, 0.0908], ["In", 0.7497, 0.7538, 0.0917], ["As", 0.1316, 0.377, 0.0372], ["As", 0.3761, 0.1196, 0.0454], ["As", 0.137, 0.8803, 0.0524], ["As", 0.3899, 0.6446, 0.042], ["As", 0.6066, 0.3551, 0.0526], ["As", 0.8778, 0.139, 0.0406], ["As", 0.6325, 0.878, 0.0443], ["As", 0.8863, 0.6371, 0.0476], ["In", 0.9769, 0.2804, 0.9877], ["In", 0.2898, 0.9575, 0.0049], ["In", 0.0423, 0.7502, 0.0043], ["In", 0.2549, 0.5305, 0.9966], ["In", 0.5214, 0.2117, 0.9998], ["In", 0.7429, 0.0143, 0.9979], ["In", 0.5438, 0.7552, 0.9876], ["In", 0.7435, 0.4917, 0.0229], ["O", 0.5009, 0.3113, 0.9505], ["Mg", 0.6516, 0.6594, 0.5333], ["O", 0.6821, 0.7433, 0.7545], ["Mg", 0.9692, 0.091, 0.6427], ["O", 0.2848, 0.656, 0.8218], ["O", 0.6661, 0.2854, 0.6533], ["O", 0.6445, 0.4618, 0.9193], ["Mg", 0.6491, 0.0371, 0.6439], ["O", 0.9775, 0.3345, 0.7729], ["Mg", 0.4308, 0.4573, 0.8092], ["Mg", 0.6331, 0.2912, 0.9148], ["Mg", 0.7866, 0.2757, 0.8437], ["Mg", 0.2902, 0.041, 0.8557], ["Mg", 0.2193, 0.2532, 0.8599], ["Mg", 0.1646, 0.5515, 0.8442], ["Mg", 0.8583, 0.4293, 0.7539], ["O", 0.2202, 0.2496, 0.523], ["O", 0.8384, 0.9365, 0.9561], ["Mg", 0.9373, 0.5029, 0.6715], ["O", 0.3715, 0.8014, 0.6533], ["O", 0.1599, 0.1122, 0.8759], ["O", 0.377, 0.5113, 0.9526], ["Mg", 0.9692, 0.8231, 0.8471], ["Mg", 0.4372, 0.7058, 0.828], ["O", 0.1519, 0.2416, 0.7184], ["O", 0.1125, 0.5378, 0.7851], ["Mg", 0.1145, 0.7248, 0.5375], ["O", 0.7806, 0.9402, 0.5605], ["Mg", 0.847, 0.7371, 0.7503], ["Mg", 0.1163, 0.3975, 0.7505], ["O", 0.4261, 0.4591, 0.8686], ["Mg", 0.4897, 0.5135, 0.6046], ["Mg", 0.1179, 0.6922, 0.9156], ["O", 0.855, 0.5837, 0.7776], ["Mg", 0.0405, 0.0599, 0.8433], ["Mg", 0.6345, 0.7765, 0.8831], ["O", 0.5846, 0.1795, 0.8756], ["O", 0.209, 0.9936, 0.9522], ["Mg", 0.814, 0.2626, 0.6852], ["O", 0.395, 0.2821, 0.683], ["O", 0.7436, 0.3732, 0.7946], ["O", 0.8615, 0.6033, 0.9356], ["Mg", 0.5637, 0.5395, 0.8757], ["O", 0.8532, 0.1536, 0.7288], ["O", 0.5696, 0.7117, 0.6844], ["O", 0.4289, 0.9389, 0.5817], ["Mg", 0.0987, 0.1478, 0.5395], ["Mg", 0.9014, 0.2396, 0.5217], ["O", 0.9556, 0.2504, 0.6553], ["O", 0.4049, 0.8569, 0.9746], ["O", 0.353, 0.1755, 0.5995], ["Mg", 0.0269, 0.1439, 0.7297], ["O", 0.1865, 0.3056, 0.6244], ["Mg", 0.7987, 0.9433, 0.8985], ["O", 0.8363, 0.9224, 0.4659], ["O", 0.0209, 0.071, 0.7829], ["Mg", 0.4876, 0.9342, 0.8467], ["O", 0.4039, 0.492, 0.654], ["O", 0.4917, 0.3169, 0.7964], ["O", 0.2155, 0.6258, 0.6373], ["Mg", 0.3373, 0.9763, 0.7711], ["O", 0.6501, 0.8771, 0.645], ["O", 0.4115, 0.9997, 0.8941], ["O", 0.1068, 0.6096, 0.9773], ["Mg", 0.5946, 0.9286, 0.5656], ["Mg", 0.1334, 0.6155, 0.686], ["Mg", 0.1994, 0.1448, 0.6179], ["O", 0.3767, 0.8432, 0.4939], ["O", 0.5874, 0.9937, 0.5103], ["O", 0.9744, 0.1054, 0.5083], ["Mg", 0.6934, 0.8221, 0.7017], ["O", 0.6173, 0.5814, 0.9912], ["Mg", 0.1759, 0.1441, 0.9323], ["Mg", 0.3978, 0.0437, 0.6273], ["Mg", 0.2599, 0.5801, 0.7693], ["O", 0.3406, 0.9077, 0.8244], ["Mg", 0.2908, 0.1715, 0.701], ["Mg", 0.7022, 0.5991, 0.9415], ["Mg", 0.6654, 0.0688, 0.8426], ["Mg", 0.2185, 0.7808, 0.6295], ["Mg", 0.4976, 0.8669, 0.6799], ["O", 0.6447, 0.954, 0.883], ["O", 0.2062, 0.9202, 0.7464], ["O", 0.351, 0.4222, 0.4857], ["O", 0.9706, 0.8517, 0.6134], ["O", 0.0142, 0.8032, 0.946], ["O", 0.0093, 0.0153, 0.692], ["Mg", 0.5879, 0.886, 0.7723], ["Mg", 0.8812, 0.6026, 0.512], ["O", 0.3996, 0.641, 0.5811], ["Mg", 0.3489, 0.2597, 0.7759], ["O", 0.6176, 0.1024, 0.967], ["O", 0.1441, 0.3884, 0.8501], ["O", 0.3772, 0.4114, 0.5805], ["Mg", 0.3053, 0.9078, 0.5445], ["O", 0.3302, 0.1816, 0.8284], ["Mg", 0.8472, 0.4122, 0.9174], ["Mg", 0.441, 0.351, 0.5335], ["Mg", 0.9988, 0.6392, 0.7972], ["O", 0.0167, 0.147, 0.9497], ["Mg", 0.5694, 0.6202, 0.7337], ["O", 0.8133, 0.0428, 0.6414], ["Mg", 0.3976, 0.6767, 0.5239], ["O", 0.4364, 0.2002, 0.5082], ["Mg", 0.54, 0.2225, 0.6814], ["O", 0.3157, 0.4238, 0.7617], ["Mg", 0.1596, 0.9692, 0.693], ["Mg", 0.7151, 0.1149, 0.7575], ["O", 0.6059, 0.2024, 0.7327], ["Mg", 0.9987, 0.3713, 0.831], ["O", 0.8474, 0.3523, 0.4818], ["Mg", 0.0711, 0.9177, 0.7783], ["Mg", 0.3497, 0.3251, 0.6289], ["Mg", 0.9687, 0.5223, 0.9694], ["O", 0.3674, 0.1205, 0.7474], ["Mg", 0.3776, 0.3754, 0.9164], ["O", 0.7956, 0.7103, 0.6065], ["Mg", 0.3238, 0.8925, 0.9249], ["O", 0.6412, 0.535, 0.6235], ["Mg", 0.3604, 0.6384, 0.6666], ["O", 0.0772, 0.4628, 0.6975], ["O", 0.0212, 0.3169, 0.5544], ["Mg", 0.9324, 0.3173, 0.603], ["O", 0.9335, 0.0158, 0.886], ["Mg", 0.9913, 0.8207, 0.6742], ["Mg", 0.6574, 0.2614, 0.5965], ["O", 0.7818, 0.7273, 0.5077], ["O", 0.526, 0.604, 0.5017], ["O", 0.6295, 0.0998, 0.5876], ["O", 0.2847, 0.6487, 0.7188], ["Mg", 0.8069, 0.876, 0.6205], ["O", 0.8485, 0.4105, 0.9842], ["O", 0.6698, 0.7558, 0.9419], ["Mg", 0.2791, 0.5421, 0.5958], ["O", 0.257, 0.0567, 0.6612], ["O", 0.5676, 0.4602, 0.7206], ["O", 0.5675, 0.8086, 0.8247], ["Mg", 0.1972, 0.5097, 0.5006], ["Mg", 0.1398, 0.4089, 0.909], ["O", 0.0059, 0.3898, 0.9375], ["Mg", 0.7503, 0.0014, 0.5041], ["O", 0.8129, 0.4249, 0.6977], ["Mg", 0.6444, 0.7087, 0.628], ["O", 0.2019, 0.8178, 0.5744], ["O", 0.4895, 0.6811, 0.8853], ["O", 0.0608, 0.0878, 0.5957], ["O", 0.103, 0.9049, 0.8363], ["Mg", 0.1832, 0.3459, 0.5675], ["Mg", 0.9542, 0.6837, 0.614], ["O", 0.7675, 0.1416, 0.8109], ["O", 0.2454, 0.289, 0.9189], ["Mg", 0.0047, 0.9743, 0.9399], ["O", 0.7037, 0.6148, 0.8546], ["O", 0.9215, 0.48, 0.6114], ["Mg", 0.5126, 0.0617, 0.7328], ["O", 0.8504, 0.837, 0.7014], ["O", 0.8092, 0.2525, 0.5731], ["O", 0.9495, 0.2256, 0.8462], ["Mg", 0.6493, 0.6835, 0.8062], ["Mg", 0.9251, 0.1758, 0.9008], ["Mg", 0.6627, 0.4444, 0.673], ["Mg", 0.0158, 0.4916, 0.559], ["O", 0.2548, 0.7687, 0.9], ["O", 0.5479, 0.0366, 0.8035], ["O", 0.5164, 0.595, 0.7928], ["O", 0.789, 0.2672, 0.9039], ["O", 0.0282, 0.6685, 0.857], ["Mg", 0.7788, 0.5056, 0.8217], ["Mg", 0.7812, 0.5487, 0.596], ["O", 0.4498, 0.8947, 0.7362], ["Mg", 0.8453, 0.9994, 0.7047], ["Mg", 0.4411, 0.7861, 0.5991], ["O", 0.962, 0.7936, 0.7852], ["Mg", 0.3439, 0.6178, 0.9024], ["O", 0.9754, 0.6569, 0.5568], ["Mg", 0.098, 0.3231, 0.6715], ["Mg", 0.7925, 0.089, 0.5827], ["O", 0.9802, 0.6572, 0.6708], ["O", 0.2132, 0.0314, 0.5406], ["O", 0.2386, 0.6652, 0.502], ["O", 0.7339, 0.165, 0.5016], ["O", 0.8842, 0.4623, 0.8609], ["Mg", 0.8479, 0.7741, 0.9416], ["O", 0.1498, 0.8167, 0.6793], ["O", 0.6771, 0.9733, 0.7306], ["Mg", 0.8758, 0.6278, 0.8771], ["Mg", 0.3293, 0.1398, 0.5447], ["Mg", 0.5841, 0.1576, 0.5276], ["Mg", 0.226, 0.8037, 0.8431], ["O", 0.5849, 0.7629, 0.5732], ["O", 0.7593, 0.5256, 0.5394], ["Mg", 0.2868, 0.8075, 0.7157], ["Mg", 0.6116, 0.3439, 0.7613], ["O", 0.0231, 0.525, 0.4974], ["Mg", 0.5495, 0.0576, 0.9151], ["O", 0.835, 0.793, 0.8813], ["Mg", 0.4888, 0.1885, 0.8291], ["O", 0.1724, 0.5, 0.5573], ["O", 0.5937, 0.3223, 0.5478], ["Mg", 0.879, 0.8075, 0.5484], ["Mg", 0.9122, 0.1864, 0.79], ["O", 0.0217, 0.8594, 0.5237], ["O", 0.5096, 0.0578, 0.6703], ["Mg", 0.7295, 0.376, 0.5264], ["Mg", 0.408, 0.4269, 0.7082], ["Mg", 0.0811, 0.9342, 0.5739], ["Mg", 0.529, 0.4674, 0.9653], ["O", 0.1948, 0.5545, 0.9025]]}, "definitions": "The barrier for holes is the channel's valence edge less the insulator's, and that for electrons is the insulator's conduction edge less the channel's. By our own rule, the glass's valence edge passes over one filled level for every 20 anions, which in oxides usually puts it 0.2 to 0.7 eV under the highest, and with nitrogen can put it further. Its conduction edge passes over up to as many empty levels that are spread over fewer than ten atoms.", "run_times": ["r²SCAN and HSE06 on the channel's crystal in our DFT code (8 atoms): 52 s on 16 vCPUs (AMD EPYC).", "melt, quench and vibrations of the glass with PET-MAD, 6 runs (132 atoms): 2,167 to 2,276 s each on 4 vCPUs (AMD EPYC).", "r²SCAN relaxation of the glass in our DFT code, 6 runs (132 atoms): 111 to 925 s each on 16 vCPUs (AMD EPYC, Intel Xeon).", "levels of the glass in our DFT code, once with HSE06 and twice with dielectric-dependent PBE0, 6 runs (132 atoms): 323 to 548 s each on 16 vCPUs (AMD EPYC).", "melt and quench of the insulator on the channel with PET-MAD, 10 runs (296 atoms): 781 to 3,601 s each on 16 vCPUs (AMD EPYC, Intel Xeon).", "r²SCAN relaxation of the stack in our DFT code, 10 runs (296 atoms): 312 to 749 s each on 16 vCPUs (AMD EPYC, Intel Xeon)."]}